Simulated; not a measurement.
{"formula": "Tl2Ba2CaCu2O8", "space_group": "I4/mmm", "property": "orbital make-up of the electronic states", "method": {"name": "r²SCAN+U (U = 3 eV on Cu), with Löwdin's projections of the states", "program": "our DFT code", "known_error": "In our tests on eleven compounds of Cr to Ni, VASP's U, which acts on other orbitals than our DFT code's, gave the d states 1 to 9 points more of the valence edge, in one made the lowest empty state another band's, and moved the d states' centre up by up to 0.4 eV and the anion's p down by up to 0.6 in the five where those were compared, while another choice of orbitals often changes a share by 10 to 60% of itself."}, "notes": ["Our DFT code projects the states on free atoms' orbitals, made orthogonal by Löwdin's method, and our own script averages over energy, so counts and shares are approximate.", "A shell's centre is the mean energy of the middle 80% of its filled states, over all its element's atoms, and its marks are the means around their 10% and 90% points. Its count includes its share of the bonds, so a formally empty shell has one too.", "What a shell has below the lowest energy that is counted, as in the 2s bands of N, O and F, is left out, so its count can be short.", "Energies are from the valence-band top, and states are counted down to −12 eV, or −17 for Tl 6s and Ba 5p. A shell may have gaps between its marks, so its centre is a mean and needn't be a level. Weight in a distant band can pull a mark far out, and the centre too.", "The U lowers the filled states of the shell that it acts on and raises the empty ones, so these figures depend on its size.", "The shares of the highest filled and the lowest empty state are means over any states that are degenerate with them. Those within 0.3 eV can differ, since a flatter band nearby can outweigh that state.", "The rest of the states lies in shells that aren't named, such as most elements' outer s, or in no orbital, as between the atoms. Most metals' empty p shells aren't projected on, so their neighbours' counts and shares take in part of that weight.", "The empty d shells of Ba and Ca are projected on for the shares, and not for the counts.", "The d shells of Ba and Ca are wide enough to take in part of the neighbours' states, so their weight in the filled states can be too high.", "These states are calculated without spin–orbit coupling, which would split Ba 5p and Tl 6p.", "The remaining notes are on the crystal's structure and ground state.", "In our tests on ten oxides and oxychlorides of divalent Cu, the gap in r²SCAN with a U missed measured ones by 0.4 eV on average, and was from 1.0 too narrow to 0.4 too wide.", "r²SCAN+U can choose the wrong magnetic order, or give one to a crystal that really has none.", "Where Cu is beyond divalent, the gap and the moments can be false: r²SCAN with a U gave both to LaCuO₃, whose films are paramagnetic metals (Wang et al., arXiv:2504.07369, 2025)."], "caution": "The crystal's structure or ground state is in some doubt; see the notes after the results.", "values": {"filled_shells": {"Tl 6s": {"electrons_per_atom": 1.0, "centre_eV": -6.88, "lower_mark_eV": -7.3, "upper_mark_eV": -5.3}, "Tl 6p": {"electrons_per_atom": 0.7, "centre_eV": -4.44, "lower_mark_eV": -6.5, "upper_mark_eV": -3.2}, "Ba 5p": {"electrons_per_atom": 5.9, "centre_eV": -11.62, "lower_mark_eV": -12.2, "upper_mark_eV": -10.5}, "Cu 3d": {"electrons_per_atom": 9.2, "centre_eV": -4.04, "lower_mark_eV": -5.6, "upper_mark_eV": -1.7}, "O 2p": {"electrons_per_atom": 5.1, "centre_eV": -3.07, "lower_mark_eV": -5.6, "upper_mark_eV": -1.1}}, "shares_within_0.3_eV_of_the_valence_band_top_percent": {"O 2p": 75, "Cu 3d": 21, "the rest": 4}, "shares_within_0.3_eV_of_the_conduction_band_bottom_percent": {"O 2p": 53, "Tl 6s": 16, "Tl 6p": 7, "Cu 3d": 1, "the rest": 22}, "shares_of_the_highest_filled_state_percent": {"O 2p": 77, "Cu 3d": 20, "the rest": 3}, "shares_of_the_lowest_empty_state_percent": {"O 2p": 50, "Tl 6s": 18, "Cu 3d": 2, "Tl 6p": 1, "the rest": 29}}, "structure": {"cell": {"a": 3.863, "c": 29.902}, "sites": [["Tl", "4e", 0, 0, 0.2878], ["Ba", "4e", 0, 0, 0.1159], ["Ca", "2a", 0, 0, 0], ["Cu", "4e", 0, 0, 0.4496], ["O", "4e", 0, 0, 0.2197], ["O", "4e", 0, 0, 0.3541], ["O", "8g", 0, 0.5, 0.052]], "relaxed_in": "r²SCAN+U (U = 3 eV on Cu)", "starting_structure": "a calculated one from the Materials Project"}, "ground_state": {"method": "r²SCAN+U", "program": "our DFT code", "energy_above_hull_meV_per_atom": 2, "magnetic_order": "antiferromagnetic"}, "notes_on_the_results": {"notes": ["The highest energy at which Ba 5p holds most of the states is −11.32 eV, and the next band begins 4.05 eV above that.", "The remaining notes are on the crystal's structure and ground state.", "The electrons with a U may settle in several states, and this is the lowest that a search found in this cell."]}, "run_times": {"this_property": ["Our DFT code, r²SCAN+U single point with density of states, 2 runs (30 atoms, 6×6×6 k-mesh, 1,210-point k-mesh for the density of states, spin-polarised): 2.7 to 2.8 min each on 16 vCPUs (AMD EPYC).", "Of these, the runs added for the analysis of the shells (methods run: r²SCAN+U) used 44 vCPU-minutes.", "Of these, the runs added for the analysis of the band edges (methods run: r²SCAN+U) used 43 vCPU-minutes.", "A calculation may also rest on runs that weren't added for it."]}}